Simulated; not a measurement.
{"formula": "Cu3Sn", "space_group": "Cmcm", "property": "relaxed structure and ground state", "method": {"name": "vdW-DF-cx", "program": "VASP 6.6.1", "in_general": "The crystal is relaxed with density functional theory in VASP, a plane-wave PAW code, using vdW-DF-cx, a nonlocal van der Waals functional, with spin. DFT starts from a learned potential's guess (PET-MAD or PET-OMat) where that lies near the starting structure, and from the starting structure too where the guess goes far. A few collinear magnetic orders are tried wherever a moment survives, and the relaxation keeps the starting symmetry unless such an order lowers it. All this is at 0 K, for perfectly ordered crystals, without zero-point energy, spin–orbit coupling or a Hubbard U. VASP gives the energies, forces and stresses, and our own optimiser moves the atoms and the cell, with the stress corrected for the finite cutoff."}, "values": {"volume_Å3_per_atom": 14.0, "density_g_per_cm3": 9.17, "formation_energy_eV_per_atom": -0.012, "band_gap_eV": 0.0, "magnetic_order": "none"}, "structure": {"cell": {"a": 5.487, "b": 47.863, "c": 4.266}, "sites": [["Cu", "4c", 0, 0.0303, 0.25], ["Cu", "4c", 0, 0.1293, 0.25], ["Cu", "4c", 0, 0.2296, 0.25], ["Cu", "4c", 0, 0.3298, 0.25], ["Cu", "4c", 0, 0.4305, 0.25], ["Cu", "8g", 0.2373, 0.9844, 0.25], ["Cu", "8g", 0.2443, 0.5843, 0.25], ["Cu", "8g", 0.2462, 0.6845, 0.25], ["Cu", "8g", 0.2466, 0.7846, 0.25], ["Cu", "8g", 0.2482, 0.8845, 0.25], ["Sn", "4c", 0, 0.5341, 0.25], ["Sn", "4c", 0, 0.6345, 0.25], ["Sn", "4c", 0, 0.7345, 0.25], ["Sn", "4c", 0, 0.8345, 0.25], ["Sn", "4c", 0, 0.9338, 0.25]], "relaxed_in": "vdW-DF-cx", "starting_structure": "a measured one from the Crystallography Open Database", "before_relaxation": {"space_group": "Cmcm", "cell": {"a": 5.52, "b": 47.79, "c": 4.333}, "sites": [["Cu", "4c", 0, 0.0309, 0.25], ["Cu", "4c", 0, 0.1304, 0.25], ["Cu", "4c", 0, 0.2308, 0.25], ["Cu", "4c", 0, 0.3308, 0.25], ["Cu", "4c", 0, 0.4314, 0.25], ["Cu", "8g", 0.2385, 0.984, 0.25], ["Cu", "8g", 0.2466, 0.5841, 0.25], ["Cu", "8g", 0.2474, 0.6843, 0.25], ["Cu", "8g", 0.248, 0.784, 0.25], ["Cu", "8g", 0.2489, 0.8838, 0.25], ["Sn", "4c", 0, 0.5338, 0.25], ["Sn", "4c", 0, 0.6338, 0.25], ["Sn", "4c", 0, 0.7339, 0.25], ["Sn", "4c", 0, 0.8337, 0.25], ["Sn", "4c", 0, 0.9332, 0.25]]}}, "measured": ["Measured at 293 K: a = 5.520 Å, b = 47.790 Å and c = 4.333 Å (Müller and Lidin, Acta Crystallographica B, 2014; COD 2310774). The relaxed volume is 2.0% smaller. In the measured cell, the relaxed fractional coordinates put every atom within 0.06 Å of its measured place."], "notes_on_the_results": {"notes": ["Relaxed Cu₃Sn: space group Cmcm, 40 atoms in the primitive cell, 14.00 Å³ per atom, 9.17 g/cm³", "Neighbours: Cu1, Cu2, Cu3 and Cu4 have 8 Cu (6 at 2.55 to 2.62 and 2 at 2.94 to 2.98 Å) and 4 Sn at 2.73 to 2.75 Å [anticuboctahedron]. Cu5 has 8 Cu (2 at 2.60, 4 at 2.62 and 2 at 2.96 Å) and 4 Sn (2 at 2.73 and 2 at 2.75 Å) [anticuboctahedron]. Cu6, Cu7, Cu8, Cu9 and Cu10 have 8 Cu at 2.55 to 2.98 Å and 4 Sn at 2.70 to 2.78 Å [anticuboctahedron]. Sn1, Sn2, Sn3, Sn4 and Sn5 have 12 Cu at 2.70 to 2.78 Å [anticuboctahedron]. The shortest Sn–Sn distance is 3.78 Å.", "Formation energy: −0.012 eV per atom, from fcc Cu (space group Fm-3m) and white Sn (space group I4_1/amd; vdW-DF-cx puts this form 56 meV per atom lower than grey Sn).", "Magnetism: no moments. No lower state came from starting with parallel spins.", "Band gap (vdW-DF-cx): none, so it is a metal. The density of states at the Fermi level, averaged over about 0.1 eV, is 0.27 per eV per atom."]}, "run_times": {"this_calculation": ["The learned potential PET-MAD, first guess at the structure, which DFT may not use (40 atoms): 15 s on 4 vCPUs (Intel Xeon).", "VASP, vdW-DF-cx single point, 4 runs (40 atoms): from 8.3 min (25 k-points, spin-polarised, light settings) to 15 min (56 k-points, spin-polarised, light settings) on 32 vCPUs, summing to 51 min.", "The learned potential PET-OMat, finite-difference Hessian to precondition DFT's relaxation, 2 runs (40 atoms): 11 to 13 s each on 4 vCPUs.", "VASP, vdW-DF-cx relaxation, 2 runs (40 atoms, 4 steps): 30 min (49 k-points) and 51 min (84 k-points) on 32 vCPUs.", "VASP, vdW-DF-cx single point with band energies (40 atoms, 84 k-points, bands at 65 k-points): 38 min on 32 vCPUs (Intel Xeon).", "Together these used 91 vCPU-hours."]}}